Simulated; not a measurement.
{"formula": "C26H24Br2CoN4O8", "space_group": "P-1", "property": "orbital make-up of the electronic states", "method": {"name": "r²SCAN+rVV10, with Löwdin's projections of the states", "program": "our DFT code", "known_error": "In our tests on 61 crystals, our DFT code and VASP agreed within 0.05 eV on a centre and 1 point on a share nine times in ten, but another choice of orbitals often changes a share by 10 to 60% of itself, and typically moves a centre by 0.1 eV, or by 0.3 for an early metal's d and 0.7 for a metal's p."}, "notes": ["Our DFT code projects the states on free atoms' orbitals, made orthogonal by Löwdin's method, and our own script averages over energy, so counts and shares are approximate.", "A shell's centre is the mean energy of the middle 80% of its filled states, over all its element's atoms, and its marks are the means around their 10% and 90% points. Its count includes its share of the bonds, so a formally empty shell has one too.", "Energies are from the valence-band top, and states are counted down to −12 eV. A shell may have gaps between its marks, so its centre is a mean and needn't be a level. Weight in a distant band can pull a mark far out, and the centre too.", "The shares of the highest filled and the lowest empty state are means over any states that are degenerate with them. Those within 0.3 eV can differ, since a flatter band nearby can outweigh that state.", "The rest of the states lies in shells that aren't named, such as most elements' outer s, or in no orbital, as between the atoms. Most metals' empty p shells aren't projected on, so their neighbours' counts and shares take in part of that weight.", "These states are calculated without spin–orbit coupling, which would split Br 4p.", "The remaining notes are on the crystal's structure and ground state.", "Without a U, the gap in r²SCAN+rVV10 of a compound with moments on an open d shell can be several times too narrow.", "r²SCAN+rVV10 can choose the wrong magnetic order, or give one to a crystal that really has none."], "caution": "Some of these results are doubtful; see the notes after them.", "structure": {"cell": {"a": 7.638, "b": 9.8, "c": 9.72, "alpha": 76.62, "beta": 83.96, "gamma": 71.33}, "sites": [["N", "2i", 0.0023, 0.783, 0.0852], ["N", "2i", 0.3444, 0.5608, 0.854], ["H", "2i", 0.0174, 0.6101, 0.7498], ["H", "2i", 0.0531, 0.8132, 0.4928], ["H", "2i", 0.1389, 0.2687, 0.6429], ["H", "2i", 0.2526, 0.4648, 0.2847], ["H", "2i", 0.2533, 0.1741, 0.996], ["H", "2i", 0.2559, 0.7217, 0.1747], ["H", "2i", 0.2355, 0.8949, 0.8333], ["H", "2i", 0.2486, 0.6434, 0.7928], ["H", "2i", 0.3673, 0.8448, 0.9623], ["H", "2i", 0.4086, 0.0593, 0.2227], ["H", "2i", 0.441, 0.5909, 0.8949], ["H", "2i", 0.4015, 0.8536, 0.6445], ["Co", "1a", 0, 0, 0], ["C", "2i", 0.0138, 0.4994, 0.7969], ["C", "2i", 0.0427, 0.0869, 0.2655], ["C", "2i", 0.0899, 0.1774, 0.4748], ["C", "2i", 0.138, 0.5418, 0.223], ["C", "2i", 0.1411, 0.6837, 0.1621], ["C", "2i", 0.1435, 0.257, 0.9339], ["C", "2i", 0.1578, 0.3971, 0.8774], ["C", "2i", 0.1647, 0.1202, 0.355], ["C", "2i", 0.1958, 0.2244, 0.5502], ["C", "2i", 0.3239, 0.4296, 0.9123], ["C", "2i", 0.3488, 0.1069, 0.3134], ["C", "2i", 0.3761, 0.2159, 0.5025], ["C", "2i", 0.4555, 0.156, 0.3863], ["O", "2i", 0.1164, 0.0008, 0.1823], ["O", "2i", 0.1288, 0.8476, 0.7249], ["O", "2i", 0.2719, 0.9285, 0.9126], ["O", "2i", 0.4368, 0.3354, 0.9965], ["Br", "2i", 0.4817, 0.7095, 0.4021]], "relaxed_in": "r²SCAN+rVV10", "starting_structure": "a measured one from the Crystallography Open Database"}, "values": {"filled_shells": {"N 2p": {"electrons_per_atom": 3.7, "centre_eV": -5.93, "lower_mark_eV": -10.3, "upper_mark_eV": -2.4}, "H 1s": {"electrons_per_atom": 0.6, "centre_eV": -7.22, "lower_mark_eV": -10.4, "upper_mark_eV": -4.2}, "Co 3d": {"electrons_per_atom": 7.2, "centre_eV": -1.77, "lower_mark_eV": -4.9, "upper_mark_eV": 0.0}, "C 2p": {"electrons_per_atom": 2.5, "centre_eV": -5.85, "lower_mark_eV": -10.0, "upper_mark_eV": -2.2}, "O 2p": {"electrons_per_atom": 4.8, "centre_eV": -4.5, "lower_mark_eV": -8.5, "upper_mark_eV": -2.0}, "Br 4p": {"electrons_per_atom": 5.0, "centre_eV": -3.22, "lower_mark_eV": -6.4, "upper_mark_eV": -1.7}}, "shares_within_0.3_eV_of_the_valence_band_top_percent": {"Co 3d": 75, "O 2p": 10, "N 2p": 6, "C 2p": 5, "H 1s": 1, "the rest": 4}, "shares_within_0.3_eV_of_the_conduction_band_bottom_percent": {"C 2p": 49, "Co 3d": 30, "N 2p": 11, "O 2p": 6, "the rest": 3}, "shares_of_the_highest_filled_state_percent": {"Co 3d": 87, "C 2p": 6, "O 2p": 5, "the rest": 1}, "shares_of_the_lowest_empty_state_percent": {"C 2p": 72, "N 2p": 16, "O 2p": 7, "the rest": 5}, "other_spins_edge_below_the_valence_band_top_eV": 0.21, "other_spins_edge_above_the_conduction_band_bottom_eV": 0.01, "top_and_bottom_have_opposite_spins": false}, "ground_state": {"method": "r²SCAN+rVV10", "program": "our DFT code", "energy_above_hull_meV_per_atom": 213, "magnetic_order": "ferromagnetic", "kind_of_order_is_decided_in_this_method": false}, "notes_on_the_results": {"notes": ["What a shell has below the lowest energy that is counted, as in the 2s bands of N, O and F, is left out, so its count can be short. That limit may run through a band here, so the marks and centres of N 2p and H 1s may depend on it.", "The remaining notes are on the crystal's structure and ground state.", "Its volume ends 6% smaller than in the measured structure from which it began. The calculation leaves out thermal and zero-point expansion.", "The magnetic order is undecided, since the lowest states are too close to rank with confidence. The spins lie 7.6 Å or more apart and hardly couple, so they would be paramagnetic at all but the lowest temperatures.", "With one of its ions in another spin state, the crystal lies about as low, and the real one may be in that state."]}, "run_times": {"this_property": ["Our DFT code, r²SCAN+rVV10 single point with density of states (65 atoms, 36 k-points, 288-point k-mesh for the density of states, spin-polarised): 32 min on 16 vCPUs (Intel Xeon)."]}}